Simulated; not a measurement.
{"material": "amorphous Sc₀.₆Ta₀.₄O₁.₉ on 4H-SiC", "family": "amorphous insulators on GaN and silicon carbide", "design": {"channel": "4H-SiC", "host": "Sc", "guest": "Ta", "share": 0.4, "nitrogen": 0}, "what": "one periodic stack of amorphous Sc₀.₆Ta₀.₄O₁.₉ and 4H-SiC(0001), with two interfaces", "formula": "Sc19Ta13C120H24O73Si120", "method": "Quenched from the melt with the learned potential PET-MAD, and partly relaxed in r²SCAN with the channel's inner planes held. The barriers use this stack's line-up, HSE06 edges for the channel, and dielectric-dependent PBE0 edges for the vibrating glass. The channel is two mirrored halves, whose backs are capped with hydrogen and face each other across a gap.", "check_against_measurements": {"summary": "Barriers for holes were compared with 18 photoemission values from three groups, mostly of simple oxides on GaN. A change of insulator within one group's values was 0.63 eV off, against 1.03 eV for predicting no change, but among the metal oxides alone it was hardly better than predicting no change. Barriers for electrons failed the same check (1.6 eV off, no better than no change), and oxynitrides, the interface's own dipole and the other properties are unchecked.", "properties": {"barrier for holes": {"bar": "missed, with an error in a change of 0.63 eV, where 0.5 was allowed and predicting no change gives 1.03", "least_change_taken_as_resolved": "0.65 eV"}}, "failed": {"barrier for electrons": "an error in a change of 1.63 eV, against a bar of 0.50 and 1.60 for predicting no change"}}, "known_limit": "Against 12 measured cases on GaN and SiC, ten of this method's conduction edges were within about 0.8 eV, as often high as low. MgO's was about 3 eV too low, and that of an oxide of Al and Ti 1.5 eV too high. So a change in the barrier for electrons between insulators was no better than predicting none.", "caveats": ["By our own rule, a cell is partly crystallised if its cations' strongest Bragg peak is over half a perfect crystal's. Glassy ones have 0.15 to 0.4 of it, and some lie between.", "The hybrid's gaps of these glasses can miss those of real films by about 2 eV either way. Silica's is 9.9 eV against a measured 8.9 (Afanas'ev and Stesmans, 2000), and MgO's barriers on GaN are 2.3 eV for holes and 0.1 for electrons, against a measured 1.2 and 2.8 (Supardan and colleagues, 2019)."], "quench_ps": 13.8, "partly_crystallised": false, "strongest_bragg_peak_of_the_cations": 0.412, "barriers_ev": {"electrons": 0.555, "holes": 2.078}, "r2scan_gap_at_one_k_point_ev": 2.135, "largest_force_left_ev_angstrom": 0.667, "structure_from_learned_potential": {"lattice_angstrom": [[9.228, 5.328, 0.0], [-9.228, 5.328, 0.0], [0.0, 0.0, 43.35]], "sites_fractional": [["Si", 0.0054, 0.5049, 0.6342], ["Si", 0.1674, 0.8402, 0.6338], ["Si", 0.0009, 0.002, 0.6305], ["Si", 0.1702, 0.3363, 0.6313], ["Si", 0.3385, 0.6739, 0.6339], ["Si", 0.3344, 0.1714, 0.6324], ["Si", 0.5071, 0.508, 0.6309], ["Si", 0.674, 0.8373, 0.6317], ["Si", 0.505, 0.0032, 0.6313], ["Si", 0.6691, 0.3336, 0.6311], ["Si", 0.8371, 0.6679, 0.6339], ["Si", 0.8368, 0.1693, 0.631], ["C", 0.1706, 0.6726, 0.6195], ["C", 0.3362, 0.0041, 0.6188], ["C", 0.1686, 0.169, 0.6169], ["C", 0.3371, 0.5058, 0.6182], ["C", 0.5045, 0.8355, 0.6182], ["C", 0.5022, 0.3369, 0.6179], ["C", 0.6735, 0.6712, 0.6174], ["C", 0.836, 0.0037, 0.6166], ["C", 0.6703, 0.1684, 0.6165], ["C", 0.8376, 0.5023, 0.6187], ["C", 0.0007, 0.8345, 0.6177], ["C", 0.0032, 0.3379, 0.6182], ["Si", 0.1673, 0.6677, 0.575], ["Si", 0.3334, 0.0005, 0.5746], ["Si", 0.167, 0.1669, 0.5738], ["Si", 0.3338, 0.5015, 0.5743], ["Si", 0.5004, 0.8332, 0.5743], ["Si", 0.5001, 0.3337, 0.5741], ["Si", 0.6683, 0.6676, 0.574], ["Si", 0.8335, 0.0005, 0.5736], ["Si", 0.6673, 0.1668, 0.5736], ["Si", 0.8345, 0.5007, 0.5746], ["Si", 0.9998, 0.8329, 0.5743], ["Si", 0.0003, 0.3344, 0.5743], ["C", 0.1667, 0.5, 0.5597], ["C", 0.3333, 0.8333, 0.5597], ["C", 0.1667, 1.0, 0.5597], ["C", 0.3333, 0.3333, 0.5597], ["C", 0.5, 0.6667, 0.5597], ["C", 0.5, 0.1667, 0.5597], ["C", 0.6667, 0.5, 0.5597], ["C", 0.8333, 0.8333, 0.5597], ["C", 0.6667, 1.0, 0.5597], ["C", 0.8333, 0.3333, 0.5597], ["C", 0.0, 0.6667, 0.5597], ["C", 0.0, 0.1667, 0.5597], ["Si", 0.1667, 0.5, 0.516], ["Si", 0.3333, 0.8333, 0.516], ["Si", 0.1667, 1.0, 0.516], ["Si", 0.3333, 0.3333, 0.516], ["Si", 0.5, 0.6667, 0.516], ["Si", 0.5, 0.1667, 0.516], ["Si", 0.6667, 0.5, 0.516], ["Si", 0.8333, 0.8333, 0.516], ["Si", 0.6667, 1.0, 0.516], ["Si", 0.8333, 0.3333, 0.516], ["Si", 0.0, 0.6667, 0.516], ["Si", 0.0, 0.1667, 0.516], ["C", 0.1667, 0.6667, 0.5014], ["C", 0.3333, 0.0, 0.5014], ["C", 0.1667, 0.1667, 0.5014], ["C", 0.3333, 0.5, 0.5014], ["C", 0.5, 0.8333, 0.5014], ["C", 0.5, 0.3333, 0.5014], ["C", 0.6667, 0.6667, 0.5014], ["C", 0.8333, 0.0, 0.5014], ["C", 0.6667, 0.1667, 0.5014], ["C", 0.8333, 0.5, 0.5014], ["C", 0.0, 0.8333, 0.5014], ["C", 0.0, 0.3333, 0.5014], ["Si", 0.1667, 0.6667, 0.4579], ["Si", 0.3333, 0.0, 0.4579], ["Si", 0.1667, 0.1667, 0.4579], ["Si", 0.3333, 0.5, 0.4579], ["Si", 0.5, 0.8333, 0.4579], ["Si", 0.5, 0.3333, 0.4579], ["Si", 0.6667, 0.6667, 0.4579], ["Si", 0.8333, 0.0, 0.4579], ["Si", 0.6667, 0.1667, 0.4579], ["Si", 0.8333, 0.5, 0.4579], ["Si", 0.0, 0.8333, 0.4579], ["Si", 0.0, 0.3333, 0.4579], ["C", 1.0, 0.5, 0.4435], ["C", 0.1667, 0.8333, 0.4435], ["C", 0.0, 0.0, 0.4435], ["C", 0.1667, 0.3333, 0.4435], ["C", 0.3333, 0.6667, 0.4435], ["C", 0.3333, 0.1667, 0.4435], ["C", 0.5, 0.5, 0.4435], ["C", 0.6667, 0.8333, 0.4435], ["C", 0.5, 1.0, 0.4435], ["C", 0.6667, 0.3333, 0.4435], ["C", 0.8333, 0.6667, 0.4435], ["C", 0.8333, 0.1667, 0.4435], ["Si", 1.0, 0.5, 0.3998], ["Si", 0.1667, 0.8333, 0.3998], ["Si", 0.0, 0.0, 0.3998], ["Si", 0.1667, 0.3333, 0.3998], ["Si", 0.3333, 0.6667, 0.3998], ["Si", 0.3333, 0.1667, 0.3998], ["Si", 0.5, 0.5, 0.3998], ["Si", 0.6667, 0.8333, 0.3998], ["Si", 0.5, 1.0, 0.3998], ["Si", 0.6667, 0.3333, 0.3998], ["Si", 0.8333, 0.6667, 0.3998], ["Si", 0.8333, 0.1667, 0.3998], ["C", 0.1667, 0.6667, 0.3853], ["C", 0.3333, 0.0, 0.3853], ["C", 0.1667, 0.1667, 0.3853], ["C", 0.3333, 0.5, 0.3853], ["C", 0.5, 0.8333, 0.3853], ["C", 0.5, 0.3333, 0.3853], ["C", 0.6667, 0.6667, 0.3853], ["C", 0.8333, 0.0, 0.3853], ["C", 0.6667, 0.1667, 0.3853], ["C", 0.8333, 0.5, 0.3853], ["C", 0.0, 0.8333, 0.3853], ["C", 0.0, 0.3333, 0.3853], ["H", 0.1667, 0.6667, 0.3606], ["H", 0.3333, 0.0, 0.3606], ["H", 0.1667, 0.1667, 0.3606], ["H", 0.3333, 0.5, 0.3606], ["H", 0.5, 0.8333, 0.3606], ["H", 0.5, 0.3333, 0.3606], ["H", 0.6667, 0.6667, 0.3606], ["H", 0.8333, 0.0, 0.3606], ["H", 0.6667, 0.1667, 0.3606], ["H", 0.8333, 0.5, 0.3606], ["H", 0.0, 0.8333, 0.3606], ["H", 0.0, 0.3333, 0.3606], ["Si", 0.0015, 0.5043, 0.9992], ["Si", 0.1666, 0.8373, 0.9997], ["Si", 0.9998, 0.0056, 0.0003], ["Si", 0.1685, 0.3399, 0.9995], ["Si", 0.3324, 0.6671, 0.0024], ["Si", 0.3347, 0.169, 0.0003], ["Si", 0.5014, 0.4979, 0.998], ["Si", 0.6625, 0.8303, 0.9967], ["Si", 0.4964, 0.9986, 0.999], ["Si", 0.6667, 0.3333, 0.999], ["Si", 0.8355, 0.6677, 0.9989], ["Si", 0.824, 0.1623, 0.9985], ["C", 0.1657, 0.6699, 0.0149], ["C", 0.3321, 0.0011, 0.0143], ["C", 0.1678, 0.1716, 0.0142], ["C", 0.3359, 0.5005, 0.0145], ["C", 0.5008, 0.834, 0.0142], ["C", 0.5008, 0.3343, 0.0144], ["C", 0.667, 0.6668, 0.0123], ["C", 0.8288, 0.998, 0.0132], ["C", 0.6631, 0.1656, 0.0141], ["C", 0.834, 0.5012, 0.0138], ["C", 0.9995, 0.8366, 0.014], ["C", 0.9967, 0.333, 0.0128], ["Si", 0.1662, 0.6674, 0.0583], ["Si", 0.3332, 0.0001, 0.0579], ["Si", 0.167, 0.1679, 0.0579], ["Si", 0.3341, 0.4995, 0.0581], ["Si", 0.501, 0.8339, 0.0578], ["Si", 0.5002, 0.3337, 0.0578], ["Si", 0.6667, 0.6669, 0.057], ["Si", 0.8318, 0.9992, 0.0574], ["Si", 0.6661, 0.1665, 0.0577], ["Si", 0.8334, 0.5001, 0.0576], ["Si", 0.9997, 0.8338, 0.0578], ["Si", 0.999, 0.3331, 0.0574], ["C", 0.1667, 0.5, 0.0725], ["C", 0.3333, 0.8333, 0.0725], ["C", 0.1667, 1.0, 0.0725], ["C", 0.3333, 0.3333, 0.0725], ["C", 0.5, 0.6667, 0.0725], ["C", 0.5, 0.1667, 0.0725], ["C", 0.6667, 0.5, 0.0725], ["C", 0.8333, 0.8333, 0.0725], ["C", 0.6667, 1.0, 0.0725], ["C", 0.8333, 0.3333, 0.0725], ["C", 0.0, 0.6667, 0.0725], ["C", 0.0, 0.1667, 0.0725], ["Si", 0.1667, 0.5, 0.1162], ["Si", 0.3333, 0.8333, 0.1162], ["Si", 0.1667, 1.0, 0.1162], ["Si", 0.3333, 0.3333, 0.1162], ["Si", 0.5, 0.6667, 0.1162], ["Si", 0.5, 0.1667, 0.1162], ["Si", 0.6667, 0.5, 0.1162], ["Si", 0.8333, 0.8333, 0.1162], ["Si", 0.6667, 1.0, 0.1162], ["Si", 0.8333, 0.3333, 0.1162], ["Si", 0.0, 0.6667, 0.1162], ["Si", 0.0, 0.1667, 0.1162], ["C", 0.1667, 0.6667, 0.1307], ["C", 0.3333, 0.0, 0.1307], ["C", 0.1667, 0.1667, 0.1307], ["C", 0.3333, 0.5, 0.1307], ["C", 0.5, 0.8333, 0.1307], ["C", 0.5, 0.3333, 0.1307], ["C", 0.6667, 0.6667, 0.1307], ["C", 0.8333, 0.0, 0.1307], ["C", 0.6667, 0.1667, 0.1307], ["C", 0.8333, 0.5, 0.1307], ["C", 0.0, 0.8333, 0.1307], ["C", 0.0, 0.3333, 0.1307], ["Si", 0.1667, 0.6667, 0.1743], ["Si", 0.3333, 0.0, 0.1743], ["Si", 0.1667, 0.1667, 0.1743], ["Si", 0.3333, 0.5, 0.1743], ["Si", 0.5, 0.8333, 0.1743], ["Si", 0.5, 0.3333, 0.1743], ["Si", 0.6667, 0.6667, 0.1743], ["Si", 0.8333, 0.0, 0.1743], ["Si", 0.6667, 0.1667, 0.1743], ["Si", 0.8333, 0.5, 0.1743], ["Si", 0.0, 0.8333, 0.1743], ["Si", 0.0, 0.3333, 0.1743], ["C", 1.0, 0.5, 0.1886], ["C", 0.1667, 0.8333, 0.1886], ["C", 0.0, 0.0, 0.1886], ["C", 0.1667, 0.3333, 0.1886], ["C", 0.3333, 0.6667, 0.1886], ["C", 0.3333, 0.1667, 0.1886], ["C", 0.5, 0.5, 0.1886], ["C", 0.6667, 0.8333, 0.1886], ["C", 0.5, 1.0, 0.1886], ["C", 0.6667, 0.3333, 0.1886], ["C", 0.8333, 0.6667, 0.1886], ["C", 0.8333, 0.1667, 0.1886], ["Si", 1.0, 0.5, 0.2323], ["Si", 0.1667, 0.8333, 0.2323], ["Si", 0.0, 0.0, 0.2323], ["Si", 0.1667, 0.3333, 0.2323], ["Si", 0.3333, 0.6667, 0.2323], ["Si", 0.3333, 0.1667, 0.2323], ["Si", 0.5, 0.5, 0.2323], ["Si", 0.6667, 0.8333, 0.2323], ["Si", 0.5, 1.0, 0.2323], ["Si", 0.6667, 0.3333, 0.2323], ["Si", 0.8333, 0.6667, 0.2323], ["Si", 0.8333, 0.1667, 0.2323], ["C", 0.1667, 0.6667, 0.2469], ["C", 0.3333, 0.0, 0.2469], ["C", 0.1667, 0.1667, 0.2469], ["C", 0.3333, 0.5, 0.2469], ["C", 0.5, 0.8333, 0.2469], ["C", 0.5, 0.3333, 0.2469], ["C", 0.6667, 0.6667, 0.2469], ["C", 0.8333, 0.0, 0.2469], ["C", 0.6667, 0.1667, 0.2469], ["C", 0.8333, 0.5, 0.2469], ["C", 0.0, 0.8333, 0.2469], ["C", 0.0, 0.3333, 0.2469], ["H", 0.1667, 0.6667, 0.2716], ["H", 0.3333, 0.0, 0.2716], ["H", 0.1667, 0.1667, 0.2716], ["H", 0.3333, 0.5, 0.2716], ["H", 0.5, 0.8333, 0.2716], ["H", 0.5, 0.3333, 0.2716], ["H", 0.6667, 0.6667, 0.2716], ["H", 0.8333, 0.0, 0.2716], ["H", 0.6667, 0.1667, 0.2716], ["H", 0.8333, 0.5, 0.2716], ["H", 0.0, 0.8333, 0.2716], ["H", 0.0, 0.3333, 0.2716], ["O", 0.9854, 0.4775, 0.7963], ["O", 0.0509, 0.8455, 0.9089], ["Sc", 0.1131, 0.8171, 0.8344], ["Sc", 0.1567, 0.0453, 0.7012], ["O", 0.2301, 0.7538, 0.7984], ["Sc", 0.5695, 0.9227, 0.93], ["O", 0.166, 0.3556, 0.961], ["O", 0.3458, 0.9078, 0.8628], ["O", 0.3016, 0.2985, 0.8433], ["O", 0.3808, 0.0847, 0.7737], ["O", 0.1408, 0.8947, 0.7304], ["O", 0.5449, 0.7149, 0.7236], ["O", 0.1309, 0.9206, 0.7933], ["O", 0.8372, 0.1654, 0.6697], ["Ta", 0.8765, 0.4042, 0.7586], ["O", 0.0193, 0.5281, 0.9612], ["O", 0.697, 0.844, 0.6693], ["O", 0.276, 0.483, 0.7193], ["O", 0.1859, 0.6866, 0.7298], ["O", 0.3084, 0.1846, 0.902], ["Ta", 0.2498, 0.8809, 0.7639], ["Sc", 0.512, 0.2956, 0.9326], ["O", 0.432, 0.7183, 0.9136], ["Sc", 0.1976, 0.3366, 0.7594], ["Sc", 0.1624, 0.0276, 0.9347], ["O", 0.0995, 0.6333, 0.8498], ["O", 0.5866, 0.4559, 0.8993], ["O", 0.6143, 0.553, 0.8355], ["Sc", 0.9257, 0.8999, 0.8799], ["O", 0.3875, 0.338, 0.7844], ["Sc", 0.1895, 0.2901, 0.8812], ["O", 0.335, 0.1672, 0.9622], ["O", 0.0134, 0.1468, 0.7159], ["O", 0.6633, 0.3315, 0.9618], ["O", 0.6623, 0.3103, 0.6683], ["Ta", 0.8383, 0.988, 0.7005], ["Ta", 0.8964, 0.1042, 0.8112], ["O", 0.1899, 0.0179, 0.8512], ["O", 0.6485, 0.8207, 0.9582], ["O", 0.526, 0.1405, 0.902], ["Ta", 0.4915, 0.2926, 0.7542], ["O", 0.3992, 0.6683, 0.8377], ["Sc", 0.9772, 0.458, 0.8757], ["Sc", 0.3608, 0.3708, 0.6954], ["O", 0.2846, 0.2242, 0.7306], ["O", 0.1286, 0.4118, 0.847], ["Sc", 0.025, 0.3453, 0.7], ["O", 0.8215, 0.3119, 0.7165], ["Sc", 0.6957, 0.2557, 0.821], ["O", 0.5504, 0.4461, 0.725], ["O", 0.9115, 0.7378, 0.8512], ["O", 0.7852, 0.4255, 0.8509], ["Ta", 0.0013, 0.6728, 0.9334], ["Ta", 0.7343, 0.566, 0.868], ["Sc", 0.5577, 0.619, 0.922], ["O", 0.6297, 0.9416, 0.8814], ["Ta", 0.6489, 0.1654, 0.6968], ["O", 0.7724, 0.1977, 0.7792], ["Sc", 0.6759, 0.6489, 0.703], ["O", 0.1461, 0.6368, 0.9096], ["O", 0.1559, 0.8425, 0.9614], ["O", 0.0177, 0.5106, 0.6725], ["O", 0.3215, 0.1806, 0.6704], ["O", 0.1758, 0.3397, 0.6689], ["O", 0.8759, 0.5498, 0.9023], ["O", 0.4884, 0.9877, 0.9617], ["O", 0.5224, 0.0126, 0.6688], ["O", 0.2779, 0.5071, 0.789], ["O", 0.0123, 0.0302, 0.9625], ["Sc", 0.6276, 0.9868, 0.7684], ["O", 0.0857, 0.186, 0.7925], ["O", 0.5046, 0.489, 0.96], ["O", 0.0348, 0.0971, 0.9039], ["O", 0.5661, 0.9795, 0.8164], ["O", 0.3201, 0.6532, 0.9652], ["O", 0.1544, 0.8517, 0.6712], ["O", 0.4244, 0.8679, 0.7475], ["O", 0.0373, 0.3789, 0.7467], ["O", 0.054, 0.3624, 0.9073], ["O", 0.4879, 0.1962, 0.8358], ["O", 0.9215, 0.005, 0.8418], ["Sc", 0.249, 0.1361, 0.81], ["Ta", 0.2362, 0.5443, 0.9293], ["O", 0.846, 0.8394, 0.7192], ["O", 0.8373, 0.6595, 0.6719], ["O", 0.6696, 0.3593, 0.7754], ["O", 0.8439, 0.2144, 0.8374], ["Ta", 0.363, 0.6913, 0.7163], ["Sc", 0.9876, 0.1946, 0.9385], ["Sc", 0.0261, 0.6875, 0.7033], ["O", 0.7344, 0.731, 0.8929], ["O", 0.8101, 0.1459, 0.9605], ["O", 0.7762, 0.9519, 0.7845], ["O", 0.9944, 0.0041, 0.6683], ["Sc", 0.4152, 0.483, 0.8224], ["O", 0.5185, 0.5226, 0.6686], ["O", 0.518, 0.1686, 0.7235], ["O", 0.3505, 0.6928, 0.6725], ["Ta", 0.4908, 0.8644, 0.8515], ["Ta", 0.1679, 0.5569, 0.8174], ["Ta", 0.389, 0.1092, 0.872], ["O", 0.6971, 0.0262, 0.7201], ["O", 0.8553, 0.6683, 0.9608], ["O", 0.332, 0.4612, 0.9065], ["O", 0.8947, 0.5677, 0.7385]]}, "structure_after_r2scan": {"lattice_angstrom": [[9.228, 5.328, 0.0], [-9.228, 5.328, 0.0], [0.0, 0.0, 43.35]], "sites_fractional": [["Si", 0.0024, 0.5006, 0.634], ["Si", 0.166, 0.8359, 0.6333], ["Si", 0.9995, 0.9989, 0.6308], ["Si", 0.1675, 0.3321, 0.6314], ["Si", 0.3362, 0.6688, 0.6334], ["Si", 0.3337, 0.1679, 0.6315], ["Si", 0.5047, 0.5036, 0.6312], ["Si", 0.6715, 0.8333, 0.6318], ["Si", 0.5017, 0.998, 0.6306], ["Si", 0.6663, 0.3287, 0.6315], ["Si", 0.8342, 0.6637, 0.634], ["Si", 0.8342, 0.1649, 0.631], ["C", 0.1686, 0.6685, 0.6194], ["C", 0.3343, 0.0003, 0.6182], ["C", 0.1667, 0.1657, 0.6169], ["C", 0.3349, 0.5014, 0.6183], ["C", 0.5023, 0.8313, 0.6179], ["C", 0.5015, 0.3342, 0.6177], ["C", 0.6708, 0.6674, 0.6176], ["C", 0.8346, 0.0001, 0.6168], ["C", 0.6681, 0.1647, 0.6165], ["C", 0.8346, 0.4982, 0.6189], ["C", 0.9988, 0.8313, 0.6179], ["C", 0.001, 0.3341, 0.6182], ["Si", 0.1669, 0.667, 0.5749], ["Si", 0.333, 0.9998, 0.5743], ["Si", 0.1665, 0.1663, 0.5738], ["Si", 0.3335, 0.5006, 0.5743], ["Si", 0.5003, 0.8324, 0.5742], ["Si", 0.5002, 0.3334, 0.5741], ["Si", 0.6679, 0.6669, 0.5741], ["Si", 0.8334, 0.9999, 0.5737], ["Si", 0.6671, 0.1663, 0.5736], ["Si", 0.8338, 0.4999, 0.5747], ["Si", 0.9993, 0.8324, 0.5744], ["Si", 0.9999, 0.3337, 0.5743], ["C", 0.1667, 0.5, 0.5597], ["C", 0.3333, 0.8333, 0.5597], ["C", 0.1667, 1.0, 0.5597], ["C", 0.3333, 0.3333, 0.5597], ["C", 0.5, 0.6667, 0.5597], ["C", 0.5, 0.1667, 0.5597], ["C", 0.6667, 0.5, 0.5597], ["C", 0.8333, 0.8333, 0.5597], ["C", 0.6667, 1.0, 0.5597], ["C", 0.8333, 0.3333, 0.5597], ["C", 0.0, 0.6667, 0.5597], ["C", 0.0, 0.1667, 0.5597], ["Si", 0.1667, 0.5, 0.516], ["Si", 0.3333, 0.8333, 0.516], ["Si", 0.1667, 1.0, 0.516], ["Si", 0.3333, 0.3333, 0.516], ["Si", 0.5, 0.6667, 0.516], ["Si", 0.5, 0.1667, 0.516], ["Si", 0.6667, 0.5, 0.516], ["Si", 0.8333, 0.8333, 0.516], ["Si", 0.6667, 1.0, 0.516], ["Si", 0.8333, 0.3333, 0.516], ["Si", 0.0, 0.6667, 0.516], ["Si", 0.0, 0.1667, 0.516], ["C", 0.1667, 0.6667, 0.5014], ["C", 0.3333, 0.0, 0.5014], ["C", 0.1667, 0.1667, 0.5014], ["C", 0.3333, 0.5, 0.5014], ["C", 0.5, 0.8333, 0.5014], ["C", 0.5, 0.3333, 0.5014], ["C", 0.6667, 0.6667, 0.5014], ["C", 0.8333, 0.0, 0.5014], ["C", 0.6667, 0.1667, 0.5014], ["C", 0.8333, 0.5, 0.5014], ["C", 0.0, 0.8333, 0.5014], ["C", 0.0, 0.3333, 0.5014], ["Si", 0.1667, 0.6667, 0.4579], ["Si", 0.3333, 0.0, 0.4579], ["Si", 0.1667, 0.1667, 0.4579], ["Si", 0.3333, 0.5, 0.4579], ["Si", 0.5, 0.8333, 0.4579], ["Si", 0.5, 0.3333, 0.4579], ["Si", 0.6667, 0.6667, 0.4579], ["Si", 0.8333, 0.0, 0.4579], ["Si", 0.6667, 0.1667, 0.4579], ["Si", 0.8333, 0.5, 0.4579], ["Si", 0.0, 0.8333, 0.4579], ["Si", 0.0, 0.3333, 0.4579], ["C", 1.0, 0.5, 0.4435], ["C", 0.1667, 0.8333, 0.4435], ["C", 0.0, 0.0, 0.4435], ["C", 0.1667, 0.3333, 0.4435], ["C", 0.3333, 0.6667, 0.4435], ["C", 0.3333, 0.1667, 0.4435], ["C", 0.5, 0.5, 0.4435], ["C", 0.6667, 0.8333, 0.4435], ["C", 0.5, 1.0, 0.4435], ["C", 0.6667, 0.3333, 0.4435], ["C", 0.8333, 0.6667, 0.4435], ["C", 0.8333, 0.1667, 0.4435], ["Si", 1.0, 0.5, 0.3998], ["Si", 0.1667, 0.8333, 0.3998], ["Si", 0.0, 0.0, 0.3998], ["Si", 0.1667, 0.3333, 0.3998], ["Si", 0.3333, 0.6667, 0.3998], ["Si", 0.3333, 0.1667, 0.3998], ["Si", 0.5, 0.5, 0.3998], ["Si", 0.6667, 0.8333, 0.3998], ["Si", 0.5, 1.0, 0.3998], ["Si", 0.6667, 0.3333, 0.3998], ["Si", 0.8333, 0.6667, 0.3998], ["Si", 0.8333, 0.1667, 0.3998], ["C", 0.1667, 0.6667, 0.3853], ["C", 0.3333, 0.0, 0.3853], ["C", 0.1667, 0.1667, 0.3853], ["C", 0.3333, 0.5, 0.3853], ["C", 0.5, 0.8333, 0.3853], ["C", 0.5, 0.3333, 0.3853], ["C", 0.6667, 0.6667, 0.3853], ["C", 0.8333, 0.0, 0.3853], ["C", 0.6667, 0.1667, 0.3853], ["C", 0.8333, 0.5, 0.3853], ["C", 0.0, 0.8333, 0.3853], ["C", 0.0, 0.3333, 0.3853], ["H", 0.1667, 0.6667, 0.3606], ["H", 0.3333, 0.0, 0.3606], ["H", 0.1667, 0.1667, 0.3606], ["H", 0.3333, 0.5, 0.3606], ["H", 0.5, 0.8333, 0.3606], ["H", 0.5, 0.3333, 0.3606], ["H", 0.6667, 0.6667, 0.3606], ["H", 0.8333, 0.0, 0.3606], ["H", 0.6667, 0.1667, 0.3606], ["H", 0.8333, 0.5, 0.3606], ["H", 0.0, 0.8333, 0.3606], ["H", 0.0, 0.3333, 0.3606], ["Si", 0.9982, 0.5024, 0.001], ["Si", 0.1639, 0.8356, 0.9998], ["Si", 0.9983, 0.0048, 0.0007], ["Si", 0.1658, 0.3395, 0.0007], ["Si", 0.3302, 0.6684, 0.0015], ["Si", 0.3315, 0.1679, 0.9995], ["Si", 0.4971, 0.5002, 0.9995], ["Si", 0.6629, 0.8359, 0.998], ["Si", 0.4961, 0.0012, 0.0], ["Si", 0.6637, 0.3335, 0.9999], ["Si", 0.8317, 0.6664, 0.0003], ["Si", 0.827, 0.1667, 0.0001], ["C", 0.1646, 0.6698, 0.015], ["C", 0.3299, 0.0008, 0.0144], ["C", 0.1665, 0.1714, 0.0141], ["C", 0.3322, 0.5026, 0.0149], ["C", 0.4978, 0.835, 0.0143], ["C", 0.4972, 0.3342, 0.0143], ["C", 0.6653, 0.6689, 0.013], ["C", 0.8299, 0.0004, 0.0141], ["C", 0.6627, 0.1668, 0.0148], ["C", 0.8308, 0.5002, 0.0148], ["C", 0.9977, 0.836, 0.0141], ["C", 0.9968, 0.3344, 0.0144], ["Si", 0.1664, 0.6676, 0.0583], ["Si", 0.3327, 0.9999, 0.0579], ["Si", 0.167, 0.1679, 0.0579], ["Si", 0.3332, 0.5001, 0.0582], ["Si", 0.4999, 0.8338, 0.0579], ["Si", 0.4993, 0.3332, 0.0578], ["Si", 0.6665, 0.6673, 0.0573], ["Si", 0.8322, 0.9995, 0.0577], ["Si", 0.6659, 0.1665, 0.058], ["Si", 0.8326, 0.4996, 0.0581], ["Si", 0.9996, 0.8338, 0.0579], ["Si", 0.9992, 0.3333, 0.058], ["C", 0.1667, 0.5, 0.0725], ["C", 0.3333, 0.8333, 0.0725], ["C", 0.1667, 1.0, 0.0725], ["C", 0.3333, 0.3333, 0.0725], ["C", 0.5, 0.6667, 0.0725], ["C", 0.5, 0.1667, 0.0725], ["C", 0.6667, 0.5, 0.0725], ["C", 0.8333, 0.8333, 0.0725], ["C", 0.6667, 1.0, 0.0725], ["C", 0.8333, 0.3333, 0.0725], ["C", 0.0, 0.6667, 0.0725], ["C", 0.0, 0.1667, 0.0725], ["Si", 0.1667, 0.5, 0.1162], ["Si", 0.3333, 0.8333, 0.1162], ["Si", 0.1667, 1.0, 0.1162], ["Si", 0.3333, 0.3333, 0.1162], ["Si", 0.5, 0.6667, 0.1162], ["Si", 0.5, 0.1667, 0.1162], ["Si", 0.6667, 0.5, 0.1162], ["Si", 0.8333, 0.8333, 0.1162], ["Si", 0.6667, 1.0, 0.1162], ["Si", 0.8333, 0.3333, 0.1162], ["Si", 0.0, 0.6667, 0.1162], ["Si", 0.0, 0.1667, 0.1162], ["C", 0.1667, 0.6667, 0.1307], ["C", 0.3333, 0.0, 0.1307], ["C", 0.1667, 0.1667, 0.1307], ["C", 0.3333, 0.5, 0.1307], ["C", 0.5, 0.8333, 0.1307], ["C", 0.5, 0.3333, 0.1307], ["C", 0.6667, 0.6667, 0.1307], ["C", 0.8333, 0.0, 0.1307], ["C", 0.6667, 0.1667, 0.1307], ["C", 0.8333, 0.5, 0.1307], ["C", 0.0, 0.8333, 0.1307], ["C", 0.0, 0.3333, 0.1307], ["Si", 0.1667, 0.6667, 0.1743], ["Si", 0.3333, 0.0, 0.1743], ["Si", 0.1667, 0.1667, 0.1743], ["Si", 0.3333, 0.5, 0.1743], ["Si", 0.5, 0.8333, 0.1743], ["Si", 0.5, 0.3333, 0.1743], ["Si", 0.6667, 0.6667, 0.1743], ["Si", 0.8333, 0.0, 0.1743], ["Si", 0.6667, 0.1667, 0.1743], ["Si", 0.8333, 0.5, 0.1743], ["Si", 0.0, 0.8333, 0.1743], ["Si", 0.0, 0.3333, 0.1743], ["C", 1.0, 0.5, 0.1886], ["C", 0.1667, 0.8333, 0.1886], ["C", 0.0, 0.0, 0.1886], ["C", 0.1667, 0.3333, 0.1886], ["C", 0.3333, 0.6667, 0.1886], ["C", 0.3333, 0.1667, 0.1886], ["C", 0.5, 0.5, 0.1886], ["C", 0.6667, 0.8333, 0.1886], ["C", 0.5, 1.0, 0.1886], ["C", 0.6667, 0.3333, 0.1886], ["C", 0.8333, 0.6667, 0.1886], ["C", 0.8333, 0.1667, 0.1886], ["Si", 1.0, 0.5, 0.2323], ["Si", 0.1667, 0.8333, 0.2323], ["Si", 0.0, 0.0, 0.2323], ["Si", 0.1667, 0.3333, 0.2323], ["Si", 0.3333, 0.6667, 0.2323], ["Si", 0.3333, 0.1667, 0.2323], ["Si", 0.5, 0.5, 0.2323], ["Si", 0.6667, 0.8333, 0.2323], ["Si", 0.5, 1.0, 0.2323], ["Si", 0.6667, 0.3333, 0.2323], ["Si", 0.8333, 0.6667, 0.2323], ["Si", 0.8333, 0.1667, 0.2323], ["C", 0.1667, 0.6667, 0.2469], ["C", 0.3333, 0.0, 0.2469], ["C", 0.1667, 0.1667, 0.2469], ["C", 0.3333, 0.5, 0.2469], ["C", 0.5, 0.8333, 0.2469], ["C", 0.5, 0.3333, 0.2469], ["C", 0.6667, 0.6667, 0.2469], ["C", 0.8333, 0.0, 0.2469], ["C", 0.6667, 0.1667, 0.2469], ["C", 0.8333, 0.5, 0.2469], ["C", 0.0, 0.8333, 0.2469], ["C", 0.0, 0.3333, 0.2469], ["H", 0.1667, 0.6667, 0.2716], ["H", 0.3333, 0.0, 0.2716], ["H", 0.1667, 0.1667, 0.2716], ["H", 0.3333, 0.5, 0.2716], ["H", 0.5, 0.8333, 0.2716], ["H", 0.5, 0.3333, 0.2716], ["H", 0.6667, 0.6667, 0.2716], ["H", 0.8333, 0.0, 0.2716], ["H", 0.6667, 0.1667, 0.2716], ["H", 0.8333, 0.5, 0.2716], ["H", 0.0, 0.8333, 0.2716], ["H", 0.0, 0.3333, 0.2716], ["O", 0.9395, 0.4291, 0.7995], ["O", 0.0151, 0.8184, 0.9098], ["Sc", 0.0623, 0.7734, 0.8303], ["Sc", 0.1632, 0.023, 0.6978], ["O", 0.1908, 0.7008, 0.7924], ["Sc", 0.5228, 0.8732, 0.9323], ["O", 0.1606, 0.3535, 0.9621], ["O", 0.3771, 0.8487, 0.8697], ["O", 0.2645, 0.2456, 0.8418], ["O", 0.3604, 0.0505, 0.7731], ["O", 0.121, 0.8711, 0.7289], ["O", 0.5338, 0.6958, 0.7245], ["O", 0.1016, 0.8817, 0.7898], ["O", 0.8321, 0.1575, 0.6696], ["Ta", 0.8543, 0.3794, 0.7574], ["O", 0.0102, 0.52, 0.9633], ["O", 0.6936, 0.8378, 0.6695], ["O", 0.264, 0.4652, 0.72], ["O", 0.1738, 0.6687, 0.7274], ["O", 0.3158, 0.0995, 0.9018], ["Ta", 0.2274, 0.8458, 0.7615], ["Sc", 0.51, 0.1952, 0.9343], ["O", 0.4249, 0.6658, 0.9124], ["Sc", 0.1689, 0.296, 0.7567], ["Sc", 0.1484, 0.0054, 0.9327], ["O", 0.1073, 0.6251, 0.8478], ["O", 0.5674, 0.3715, 0.9008], ["O", 0.5858, 0.4824, 0.8388], ["Sc", 0.8651, 0.8459, 0.8813], ["O", 0.3678, 0.2972, 0.7841], ["Sc", 0.1505, 0.2596, 0.8771], ["O", 0.3275, 0.1547, 0.9615], ["O", 0.0004, 0.1454, 0.7182], ["O", 0.6564, 0.3262, 0.9628], ["O", 0.6559, 0.3006, 0.6687], ["Ta", 0.8361, 0.9809, 0.7005], ["Ta", 0.8949, 0.0337, 0.8099], ["O", 0.2304, 0.9612, 0.8445], ["O", 0.6495, 0.8426, 0.9603], ["O", 0.5422, 0.062, 0.9037], ["Ta", 0.4767, 0.2659, 0.753], ["O", 0.3815, 0.607, 0.8373], ["Sc", 0.9934, 0.4669, 0.8793], ["Sc", 0.3521, 0.3565, 0.6949], ["O", 0.2722, 0.2008, 0.7285], ["O", 0.0924, 0.3802, 0.8478], ["Sc", 0.0185, 0.3393, 0.6999], ["O", 0.8123, 0.298, 0.7155], ["Sc", 0.7214, 0.2365, 0.8208], ["O", 0.5358, 0.4271, 0.7256], ["O", 0.8773, 0.6858, 0.8544], ["O", 0.7982, 0.3877, 0.8549], ["Ta", 0.9866, 0.656, 0.9356], ["Ta", 0.7114, 0.5006, 0.8706], ["Sc", 0.5175, 0.5249, 0.9188], ["O", 0.6664, 0.8696, 0.8732], ["Ta", 0.6402, 0.1488, 0.6958], ["O", 0.7418, 0.1684, 0.775], ["Sc", 0.666, 0.6351, 0.7039], ["O", 0.1451, 0.624, 0.912], ["O", 0.1496, 0.8332, 0.9612], ["O", 0.0102, 0.5033, 0.6723], ["O", 0.3231, 0.1741, 0.6694], ["O", 0.1693, 0.331, 0.6691], ["O", 0.8663, 0.5204, 0.9061], ["O", 0.4884, 0.0002, 0.9621], ["O", 0.5126, 0.9996, 0.6682], ["O", 0.2427, 0.4532, 0.7903], ["O", 0.01, 0.0249, 0.9628], ["Sc", 0.6141, 0.9551, 0.7673], ["O", 0.0718, 0.1391, 0.7885], ["O", 0.4873, 0.4966, 0.9623], ["O", 0.0231, 0.0758, 0.9024], ["O", 0.5409, 0.9077, 0.8133], ["O", 0.3223, 0.6637, 0.9635], ["O", 0.1546, 0.8458, 0.6709], ["O", 0.4101, 0.8422, 0.7466], ["O", 0.0255, 0.3703, 0.7478], ["O", 0.0462, 0.3501, 0.9084], ["O", 0.524, 0.1624, 0.8403], ["O", 0.9545, 0.9496, 0.8392], ["Sc", 0.2344, 0.0901, 0.8081], ["Ta", 0.2344, 0.5234, 0.9296], ["O", 0.8338, 0.83, 0.7202], ["O", 0.8336, 0.6545, 0.6722], ["O", 0.6529, 0.3418, 0.7742], ["O", 0.8329, 0.1394, 0.8323], ["Ta", 0.3527, 0.6727, 0.7156], ["Sc", 0.9823, 0.1813, 0.9388], ["Sc", 0.0103, 0.6699, 0.7021], ["O", 0.7018, 0.6529, 0.8962], ["O", 0.8242, 0.1629, 0.9626], ["O", 0.7593, 0.9036, 0.7828], ["O", 0.9954, 0.0006, 0.669], ["Sc", 0.3942, 0.4305, 0.8213], ["O", 0.5129, 0.5126, 0.6691], ["O", 0.5042, 0.1435, 0.7226], ["O", 0.3453, 0.6794, 0.6719], ["Ta", 0.5006, 0.8018, 0.8492], ["Ta", 0.1356, 0.5155, 0.8151], ["Ta", 0.4045, 0.0426, 0.8713], ["O", 0.6859, 0.009, 0.7189], ["O", 0.8474, 0.6604, 0.9624], ["O", 0.3005, 0.4023, 0.9064], ["O", 0.8841, 0.5518, 0.7387]]}, "definitions": "The barrier for holes is the channel's valence edge less the insulator's, and that for electrons is the insulator's conduction edge less the channel's. By our own rule, the glass's valence edge passes over one filled level for every 20 anions, which in oxides usually puts it 0.2 to 0.7 eV under the highest, and with nitrogen can put it further. Its conduction edge passes over up to as many empty levels that are spread over fewer than ten atoms.", "run_times": ["r²SCAN and HSE06 on the channel's crystal (8 atoms): 8 s on 16 vCPUs (Intel Xeon).", "melt, quench and vibrations of the glass with PET-MAD, 6 runs (104 atoms): 848 to 2,731 s each on 4 vCPUs (AMD EPYC, Intel Xeon).", "r²SCAN relaxation of the glass in the DFT code, 6 runs (104 atoms): 116 to 658 s each on 16 vCPUs (AMD EPYC, Intel Xeon).", "levels of the glass in the DFT code, once with HSE06 and twice with dielectric-dependent PBE0, 6 runs (104 atoms): 251 to 586 s each on 16 vCPUs (AMD EPYC, Intel Xeon).", "melt and quench of the insulator on the channel with PET-MAD, 10 runs (273 atoms): 531 to 1,534 s each on 16 vCPUs (AMD EPYC, Intel Xeon).", "r²SCAN relaxation of the stack in the DFT code, 10 runs (369 atoms): 210 to 668 s each on 16 vCPUs (Intel Xeon)."]}